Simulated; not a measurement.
{"formula": "Rb2LaGdO4", "space_group": "P-3m1", "property": "refractive index and optical absorption", "method": {"name": "r²SCAN by independent particles, moved to HSE06's gap, without excitons, local fields, phonons or spin–orbit coupling", "program": "dft", "known_error": "We have no test on magnets, and in our tests on 54 other crystals with direct gaps over 1.2 eV, it missed the refractive index measured below the gap by 3% on average."}, "notes": ["In a magnet one shift for all transitions is crude, and those within an ion's own shell, which colour many such crystals, are missing. r²SCAN misplaces the f levels of La and Gd, so the transitions from or to them are unreliable.", "The remaining notes are on the crystal's structure and ground state.", "The gap in r²SCAN is typically 20 to 30% too narrow, by our tests.", "r²SCAN can choose the wrong magnetic order, or give one to a crystal that really has none."], "caution": "Some of these results are doubtful; see the notes after them.", "structure": {"cell": {"a": 3.635, "c": 13.086}, "sites": [["Rb", "2d", "1/3", "2/3", 0.2542], ["La", "1a", 0, 0, 0], ["Gd", "1b", 0, 0, 0.5], ["O", "2d", "1/3", "2/3", 0.5862], ["O", "2d", "1/3", "2/3", 0.9052]], "relaxed_in": "r²SCAN", "starting_structure": "a calculated one from the Open Quantum Materials Database"}, "values": {"refractive_index_at_long_wavelengths": 1.86, "electronic_permittivity": 3.47, "refractive_index_at_589_nm": 1.9, "refractive_index_at_589_nm_by_polarisation": {"across c": 1.92, "along c": 1.84}, "birefringence_at_long_wavelengths": 0.075, "birefringence_at_589_nm": 0.082, "abbe_number": 37, "onset_of_direct_absorption_at_1_per_μm_eV": 5.14, "onset_above_band_gap_eV": 0.14, "onset_of_direct_absorption_at_10_per_μm_eV": 5.46, "direct_absorption_at_589_nm_per_μm": 0, "efficiency_of_an_ideal_solar_cell_0.5_μm_thick_by_direct_absorption_percent": 0.0}, "ground_state": {"method": "r²SCAN", "program": "dft", "energy_above_hull_meV_per_atom": 18, "magnetic_order": "antiferromagnetic"}, "notes_on_the_results": {"notes": ["Every transition is moved up by 1.01 eV, which makes the least direct gap 5.04 eV, as in HSE06. The band gap in HSE06 is 5.00 eV, and without phonons nothing is absorbed between the two.", "The transition across r²SCAN's least direct gap is weak: its Kane energy 2|p|²/m is 0.43 eV, as a mean over polarisations (0.56 across c and 0.17 along c). That is summed over the 2 transitions within about 0.03 eV of the lowest. The first transition at that point whose mean Kane energy is 1 eV or more lies 0.14 eV higher.", "Some polarisation reaches 1 per μm at 5.09 eV, and at 5.18 eV all of them do, a spread of 0.09 eV. By axis, it is first reached at 5.13 eV across c and 5.17 eV along c.", "Up to 12 eV, the mean ε₂, smoothed by 0.1 eV, has peaks of 2.5 at 6.4 eV, 3.7 at 7.4 eV and 4.5 at 9.9 eV.", "The order of its spins splits polarisations that the given structure makes alike, so the spread of the onsets is unsure, and the birefringence may owe something to that order.", "The onsets share the error of HSE06's gap. In our tests on crystals other than halides to which it gave 4 to 6 eV, HSE06 missed 14 measured band gaps by 0.4 eV on average, nearly always too narrow, and 28 edges of absorption by as much, either way."]}, "run_times": {"this_property": ["HSE06 single point with band energies (16 atoms, 18 k-points, bands at 8 k-points, spin-polarised): 53 s on 16 vCPUs (Intel Xeon).", "r²SCAN single point with independent-particle optics (16 atoms, 150 k-points, 178 bands, k·p interpolation between the k-points, spin-polarised): 1.8 min on 16 vCPUs (Intel Xeon).", "r²SCAN single point with independent-particle optics (16 atoms, 150 k-points, 1 k-point for the optics, 80 empty bands, spin-polarised): 87 s on 16 vCPUs (Intel Xeon).", "Together these used 67 vCPU-minutes."]}}